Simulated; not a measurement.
{"film": "amorphous Ga–Zn oxide (Ga:Zn = 1:5)", "defect": "two H in an oxygen vacancy", "method": "Plane-wave PAW DFT in VASP 6.6.1, with the potentials In_d, Ga_d_GW, Zn, O and H, at 450 eV, in a periodic amorphous cell of about 72 metal atoms, made self-consistent at the one k-point (¼, ¼, ¼). Each run begins with a rough one in PBEsol, which in a charged cell gives a BRMIX warning, as it starts from neutral atoms. Every run is a single point at a structure that r²SCAN relaxed in our DFT code, in a cell that a learned potential had quenched. A defect's structure is a minimum from a search about one site. It needn't be the lowest there, nor its charge the stable one. The cell has one defect for about 100 O, and a uniform background cancels any charge. Its O are matched to the perfect film's by the least movement, which also names any vacant site, and a distance from the defect is from the nearest of that site and its H. r²SCAN and LAK are meta-GGAs, and HSE06 is a screened hybrid. A shift is a core electron's binding energy, as XPS sees it, less its element's mean in the perfect cell. An initial-state shift has no hole, and is that of the depth of r²SCAN's 1s level, for the metals too. A shift with the hole comes from the cost in total energy of taking an electron from one atom's O 1s, In 3d, Ga 2p or Zn 2p shell and out of the cell, while the valence electrons relax, without spin, and the atoms and the other core electrons are held. That cost less the 1s level's depth is set against its mean over eight O, or two atoms of that metal, drawn at random from the perfect cell, and the difference is added to the initial-state shift. A defect's cell is aligned with the perfect one on the levels of the half of the atoms that lie furthest from the defect. The atoms described are any hydroxyl's O, the nearest metal to any H on metal and, where electrons are trapped, the nearby metal or pair of metals whose spheres gain most s electrons in r²SCAN. Beside an H, those must also match the metals that hold the electrons in our DFT code. If that leaves no O or no metal, the most changed one is added, which is that within 4 Å whose 1s level the defect moves most, up or down. In, Ga and Zn count as bonded to O within 2.65, 2.35 and 2.5 Å, and to H within 2.45, 2.2 and 2.25, and H to O within 1.3.", "film's_making": "The film is modelled by 7 cubic, periodic and stoichiometric cells of 150 atoms, with no surface and no hydrogen of their own. A learned potential cooled each from a melt, at 30 K/ps from 1,900 to 700 K, at no pressure. Most compositions were cooled more slowly, but those like this one then tend to crystallise. 1 more of this film's cells was dropped for beginning to crystallise. r²SCAN relaxed the cells to zero pressure, though a cube keeps a shear stress of about 1 GPa, and aged them: it put a vacancy (neutral, and +2) or a proton at each O, or a hydride beside each metal atom, relaxed, undid that and relaxed again, and kept any form that was over 0.04 eV lower with no O–O or metal–metal bond. A wider search can still find lower ones. A sputtered or ALD film isn't made so, and its structure may differ.", "known_errors": "An initial-state shift can have the wrong sign beside a defect: in our first 450 or so defects, r²SCAN's hole added 0.4 to 1.0 eV at a hydroxyl, and took 0.3 to 1.0 eV from a metal with trapped electrons, 0.2 ± 0.1 from a hydride's metal and 0.1 ± 0.2 from an O beside a vacancy. Beside a charged defect that was alone, with no free carriers, the shifts would be roughly 0.2 eV higher for each positive charge and lower for each negative one, which can be 100% of them, and that isn't added. The few drawn atoms leave the zero of the shifts with a hole unsure by about 0.04 eV, or 8% of a shift of 0.5 eV. In five defects' cells, a cutoff of 600 eV or four k-points moved r²SCAN's shifts by at most 0.01 eV, or 2% of their mean size. Between gases, such shifts were within about 5% of those of PySCF with all electrons, though each metal had only two or three gases. No larger cell was tried, and no second code has repeated a film.", "lab_check": "Against hydroxyls' measured O 1s shifts in eight crystalline hydroxides and oxyhydroxides, r²SCAN's were 14% (0.16 eV) off on average, mostly too small, which passes our bar of 25%. LAK's and HSE06's were 12% off. In amorphous InGaZnO₄, ZnGa₂O₄ and ZnAl₂O₄, seven separations of O 1s from a metal's line, less the same in that metal's own oxide, were 92% (0.23 eV) off in r²SCAN, which misses that bar, though the sources themselves scatter by 0.1 to 0.3 eV. The shifts of metal–metal bonds in GaSe and InSe had the right sign and were 33% too small, but are too few for a test. No shift at a vacancy or a hydride was checked.", "series": "XPS shifts: pairs of H in oxygen vacancies in amorphous Ga–Zn oxide (Ga:Zn = 1:5)", "cell": {"name": "cell 2, site 108", "atoms_with_no_defect": "Ga12 Zn60 O78", "side_Å": 12.43, "film's_density_g/cm³": 5.27}, "charge": "+2", "hydrogen_is": "one H on metal and a hydroxyl", "metals_about_the_vacant_site_in_the_perfect_film": "Zn4", "atoms_within_4_Å_of_the_defect_or_described_below,_by_their_numbers_in_this_cell,_xyz_in_Å": "the vacant site: -0.47 -0.21 0.57; H 149: 0.00 0.00 0.00; H 150: 1.27 -0.59 -2.50; O 132: 1.03 0.33 -2.69; Zn 69: 1.66 -0.27 0.03; Zn 43: -0.57 0.77 -1.49; O 90: 2.24 -1.86 -1.18; Zn 16: -1.45 -1.95 -0.20; Zn 50: 0.45 0.34 -4.66; Zn 53: 3.08 1.15 -2.40; O 142: 0.09 -2.79 -3.23; O 77: -1.80 -0.90 -1.76; Zn 58: 3.52 -2.15 -2.81; Zn 20: -1.06 -1.62 2.88; O 108: -2.30 -2.14 1.51; O 116: 4.14 -0.32 -2.97; Zn 56: 1.10 -3.40 -1.70; O 117: 2.28 -0.19 1.96; O 135: 1.92 -0.46 -5.55; Ga 5: -1.52 -1.90 -3.31; O 93: 3.01 1.12 -0.28; O 148: -0.60 2.64 -1.87; O 81: -0.23 -3.41 -0.24; O 86: -1.30 -0.66 -4.72; O 100: -3.88 0.16 0.15; O 146: 0.58 -2.51 2.93; Zn 25: 3.72 0.05 -4.93; O 127: -1.38 3.36 0.77; O 125: 3.32 -2.86 -4.61; Zn 14: 0.95 -3.56 1.35; O 123: 0.26 2.14 3.39; Zn 27: 2.00 1.46 2.89; Zn 13: 0.84 3.18 -3.01; Zn 63: -4.09 -1.25 1.35; O 126: 0.25 2.28 -4.86; Ga 8: 2.07 -2.22 -5.92; Zn 68: 0.36 3.51 1.68; O 89: 2.73 3.03 -2.14; Zn 17: -1.30 1.25 4.12; Zn 44: 3.70 -2.53 -0.03; O 114: -1.67 -0.63 4.36", "atoms": [{"line": "O 1s of atom 132", "is": "a hydroxyl's O", "neighbours_(and_how_many_O_each_metal_has)": "Zn at 2.05 Å (4 O), Zn at 2.06 Å (3 O), Zn at 2.22 Å (4 O); H at 0.975 Å", "from_the_defect_Å": 0.98, "in_the_perfect_film": "Zn at 1.91 Å (4 O), Zn at 1.98 Å (4 O), Zn at 2.02 Å (4 O), Zn at 2.04 Å (4 O)", "moved_from_there_Å": 0.38, "initial-state_shift_in_r²SCAN_eV": 0.93, "of_which_the_change_from_the_perfect_film_eV": 1.29, "shift_with_the_hole_eV": {"r²SCAN": 1.56, "LAK": 1.72, "HSE06": 1.58}}, {"line": "Zn 2p of atom 69", "is": "the nearest metal to an H on metal", "neighbours": "O at 1.96, 2.03 and 2.08 Å; H at 1.68 Å; nearest metal Zn at 2.81 Å", "from_the_defect_Å": 1.68, "in_the_perfect_film": "O at 1.82, 1.92 and 1.93 Å; nearest metal Zn at 2.90 Å", "moved_from_there_Å": 1.0, "initial-state_shift_in_r²SCAN_eV": 0.95, "of_which_the_change_from_the_perfect_film_eV": -0.16, "shift_with_the_hole_eV": {"r²SCAN": 0.63, "LAK": 0.66, "HSE06": 0.6}}], "other_atoms_within_4_Å": {"columns": "the atom (and its neighbours), its distance from the defect in Å, its initial-state shift in r²SCAN, and the change in that from the perfect film, in eV", "rows": ["Zn 43 (3 O and 1 H, was 4 O) 1.77 1.05 0.82", "O 90 (Zn4) 2.07 0.23 0.44", "Zn 16 (3 O, was 4 O) 2.14 1.01 0.99", "Zn 50 (4 O) 2.49 0.02 0.30", "Zn 53 (4 O) 2.51 0.17 0.37", "O 142 (GaZn2) 2.60 0.11 0.27", "O 77 (GaZn3) 2.67 0.94 0.40", "Zn 58 (4 O) 2.75 0.44 0.31", "Zn 20 (3 O, was 4 O) 2.76 0.87 0.64", "O 108 (Zn4) 2.81 0.79 0.62", "O 116 (Zn4) 2.91 -0.05 0.21", "Zn 56 (4 O) 2.92 -0.13 0.33", "O 117 (Zn4) 3.01 0.20 -0.14", "O 135 (GaZn2) 3.12 -0.31 0.19", "Ga 5 (4 O) 3.18 0.21 0.22", "O 93 (GaZn3) 3.22 -0.10 -0.49", "O 148 (GaZn2) 3.29 0.12 0.47", "O 81 (Zn4) 3.31 0.32 0.22", "O 86 (GaZn3) 3.40 0.70 0.15", "O 100 (Zn3) 3.45 -0.84 0.10", "O 146 (Zn4) 3.46 0.16 0.16", "Zn 25 (4 O) 3.51 -0.35 0.49", "O 127 (Ga2Zn) 3.69 0.27 0.05", "O 125 (GaZn2) 3.71 0.13 0.13", "Zn 14 (4 O) 3.72 -0.01 0.03", "O 123 (Zn4) 3.74 0.42 -0.05", "Zn 27 (3 O) 3.78 0.57 0.02", "Zn 13 (4 O) 3.84 0.48 0.51", "Zn 63 (4 O) 3.84 -0.33 0.20", "O 126 (GaZn3) 3.86 0.47 0.20", "Ga 8 (4 O) 3.86 0.14 0.07", "Zn 68 (4 O) 3.91 0.08 -0.09", "O 89 (GaZn3, was GaZn2) 3.92 0.07 0.52", "Zn 17 (4 O) 3.93 0.29 0.05", "Zn 44 (4 O) 3.97 0.15 0.07", "O 114 (Zn4) 4.00 0.54 0.19"]}, "initial-state_shifts_in_r²SCAN_of_the_cell's_76_O_other_than_a_hydroxyl's": {"mean_change_from_the_perfect_film_of_the_19_within_4_Å_eV": 0.19, "greatest_eV": {"here": 0.94, "at_the_same_sites_in_the_perfect_film": 0.72}, "number_over_+0.8_eV": {"here": 1, "at_the_same_sites_in_the_perfect_film": 0}}, "rough_addition_to_the_shifts_beside_the_defect_if_it_were_alone,_with_no_background_or_free_carriers,_as_a_point_charge_in_the_film's_calculated_static_permittivity_eV": 0.49, "mean_seconds_for_one_hole_on_16_vCPUs,_with_the_last_two_starting_from_r²SCAN's_orbitals": {"the start in PBEsol": 256, "r²SCAN": 301, "LAK": 384, "HSE06": 2352}, "run_times": ["r²SCAN ground state, with core levels and field gradients, in VASP, 2 runs (150 to 151 atoms): 451 to 541 s each on 16 vCPUs (AMD EPYC).", "single points with a core hole in r²SCAN, then LAK, then HSE06, in VASP, 2 runs (151 atoms): 2,758 to 3,830 s each on 16 vCPUs (AMD EPYC, Intel Xeon).", "LAK ground state, with core levels and field gradients, in VASP (151 atoms): 475 s on 16 vCPUs (Intel Xeon).", "HSE06 ground state, with core levels and field gradients, in VASP (151 atoms): 2,579 s on 16 vCPUs (Intel Xeon)."]}